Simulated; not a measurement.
{"formula": "RbKNaBi", "space_group": "P6_3mc", "property": "Bader charges", "method": {"name": "r²SCAN+rVV10, with Bader's analysis of the density", "program": "our DFT code", "known_error": "In our tests on over 100 crystals, our DFT code's and VASP's mean charges of an element differed by 0.01 e in the median, and by about 0.3 e at most, in perchlorates, where our DFT code's match a calculation with all the electrons."}, "notes": ["A Bader charge is not an oxidation state: in a salt it's usually smaller, and in an alloy it also counts how the atoms share the space.", "Our own script averages the atoms' charges, and gives any maximum of the density on a bond between two like atoms of a non-metal or metalloid to those atoms.", "The values leave out spin–orbit coupling.", "The remaining notes are on the crystal's structure and ground state.", "Without spin–orbit coupling, the gap in r²SCAN+rVV10 of a compound of Pb, Bi or Po can be far wider than the real one, as it is in PbTe and Bi₂Te₃.", "With spin–orbit coupling a gap in r²SCAN+rVV10 is usually too narrow, so it needn't be nearer the real one than the gap without."], "structure": {"cell": {"a": 5.735, "c": 11.432}, "sites": [["Rb", "2b", "1/3", "2/3", 0], ["K", "2b", "1/3", "2/3", 0.3282], ["Na", "2a", 0, 0, 0.1701], ["Bi", "2b", "1/3", "2/3", 0.6665]], "relaxed_in": "r²SCAN+rVV10", "starting_structure": "a calculated one from the Open Quantum Materials Database"}, "values": {"mean_charges_e": {"Rb": 0.66, "K": 0.71, "Na": 0.74, "Bi": -2.11}, "mean_basin_volumes_Å3": {"Rb": 34.5, "K": 27.2, "Na": 14.8, "Bi": 85.4}}, "ground_state": {"method": "r²SCAN+rVV10", "program": "our DFT code", "energy_above_hull_meV_per_atom": 6, "magnetic_order": "none"}, "run_times": {"this_property": ["Our DFT code, r²SCAN+rVV10 single point with Bader charges (8 atoms, 196 k-points): 31 s on 4 vCPUs (Intel Xeon)."]}}